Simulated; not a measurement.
{"formula": "Sn3PS4F3", "space_group": "R3", "property": "Raman spectrum", "method": {"name": "harmonic modes at Γ, from force constants, Born charges and Raman tensors by perturbation theory in r²SCAN, with Placzek's formula for a powder's areas at 532 nm and 300 K, off resonance", "program": "The DFT code, with our own scripts for the modes, their symmetries and their areas", "known_error": "In our tests on 40 insulators, half of 110 measured Raman lines were met within 1.4%, and nine in ten within 7%; the line of largest area was the one that is measured strongest in 8 of 10 crystals (whose spectra we took from memory), and no efficiency was set against a measured one."}, "notes": ["Strongest means of largest area. Widths aren't calculated, and a narrow line may stand taller.", "Only a few kinds of bond are examined in naming a mode's motion, so it may also stretch others.", "Stability away from Γ wasn't calculated.", "The values leave out spin–orbit coupling.", "The remaining notes are on the crystal's structure and ground state.", "The gap in r²SCAN is typically 20 to 30% too narrow, by our tests."], "caution": "Some of these results are doubtful; see the notes after them.", "structure": {"cell": {"a": 12.909, "c": 5.929}, "sites": [["Sn", "9b", 0.092, 0.5293, 0], ["P", "3a", 0, 0, 0.91], ["S", "3a", 0, 0, 0.5659], ["S", "9b", -0.1134, 0.8299, 1.0243], ["F", "9b", 0.099, 0.3897, 0.163]], "relaxed_in": "r²SCAN", "starting_structure": "a calculated one from the Open Quantum Materials Database"}, "values": {"lines_allowed_by_symmetry": 20, "strongest_line_cm-1": 130, "strongest_line_percent_of_area": 17, "strongest_line_efficiency_1e-9_per_cm_per_sr": 490, "total_efficiency_1e-9_per_cm_per_sr": 2900, "lines": [{"frequency_cm-1": 56, "symmetry": "E", "area_percent_of_strongest": 32, "kinetic_energy_and_motion": "Sn 69%, S 17%"}, {"frequency_cm-1": 61, "symmetry": "A", "area_percent_of_strongest": 23, "kinetic_energy_and_motion": "Sn 65%, S 26%"}, {"frequency_cm-1": 75, "symmetry": "E", "area_percent_of_strongest": 90, "kinetic_energy_and_motion": "S 41%, F 32%, Sn 25%"}, {"frequency_cm-1": 79, "symmetry": "A", "area_percent_of_strongest": 13, "kinetic_energy_and_motion": "S 58%, Sn 31%"}, {"frequency_cm-1": 111, "symmetry": "E", "area_percent_of_strongest": 54, "kinetic_energy_and_motion": "F 42%, Sn 35%, S 19%"}, {"frequency_cm-1": 120, "symmetry": "A", "area_percent_of_strongest": 10, "kinetic_energy_and_motion": "F 78%, Sn 17%"}, {"frequency_cm-1": 130, "symmetry": "E", "area_percent_of_strongest": 100, "kinetic_energy_and_motion": "Sn 45%, S 36%, F 19%"}, {"frequency_cm-1": 148, "symmetry": "A", "area_percent_of_strongest": "<1", "kinetic_energy_and_motion": "Sn 71%, F 23%"}, {"frequency_cm-1": 154, "symmetry": "E", "area_percent_of_strongest": 40, "kinetic_energy_and_motion": "S 46%, Sn 40%"}, {"frequency_cm-1": 174, "symmetry": "E", "area_percent_of_strongest": 28, "kinetic_energy_and_motion": "F 75%, S 16%"}, {"frequency_cm-1": 183, "symmetry": "A", "area_percent_of_strongest": 49, "kinetic_energy_and_motion": "S 59%, Sn 17%"}, {"frequency_cm-1": 201, "symmetry": "A", "area_percent_of_strongest": 7, "kinetic_energy_and_motion": "F 69%, Sn 25%"}, {"frequency_cm-1": 218, "symmetry": "E", "area_percent_of_strongest": 31, "kinetic_energy_and_motion": "S 75%"}, {"frequency_cm-1": 288, "symmetry": "A", "area_percent_of_strongest": 39, "kinetic_energy_and_motion": "S 82%"}, {"frequency_cm-1": 291, "symmetry": "E", "area_percent_of_strongest": 24, "kinetic_energy_and_motion": "S 88%"}, {"frequency_cm-1": 371, "symmetry": "A", "area_percent_of_strongest": 10, "kinetic_energy_and_motion": "F 92%; stretches Sn–F"}, {"frequency_cm-1": 420, "symmetry": "A", "area_percent_of_strongest": 33, "kinetic_energy_and_motion": "S 100%"}, {"frequency_cm-1": 424, "symmetry": "E", "area_percent_of_strongest": 4, "kinetic_energy_and_motion": "F 89%; stretches Sn–F"}, {"frequency_cm-1": 520, "symmetry": "A", "area_percent_of_strongest": 1, "kinetic_energy_and_motion": "P 63%, S 35%; stretches P–S"}, {"frequency_cm-1": 539, "symmetry": "E", "area_percent_of_strongest": 11, "kinetic_energy_and_motion": "P 61%, S 38%; stretches P–S"}], "optical_modes_by_where_symmetry_allows_them": {"Raman and infrared": "10A + 10E"}, "mean_electronic_permittivity": 4.35}, "ground_state": {"method": "r²SCAN", "program": "dft", "energy_above_hull_meV_per_atom": 49, "magnetic_order": "none"}, "notes_on_the_results": {"notes": ["The line at 75 cm⁻¹ is 90% as strong as the strongest, so a small error could make them change places.", "For the three strongest lines, the sites with at least 15% of the kinetic energy are: Sn (45%), F (19%), S2 (19%) and S1 (17%) in the E line at 130 cm⁻¹; S2 (36%), F (32%) and Sn (25%) in the E line at 75 cm⁻¹; F (42%), Sn (35%) and S2 (18%) in the E line at 111 cm⁻¹. An element's sites are numbered in the structure's order.", "With a least direct gap of only 2.81 eV in r²SCAN, the Raman strengths are rough, and in our test a gap of 1.2 eV gave ZnO the wrong strongest line. They grow fast as a gap narrows, so any error in the gap shows in them, and a laser of 2.33 eV that is near the real gap, or above it, gives other strengths, by resonance.", "Polar modes are given at their transverse frequencies, with only the Raman area that is scattered within about 15 cm⁻¹ of those. Their longitudinal and oblique waves scatter at other frequencies, up to 561 cm⁻¹, and are left out of the lines, the total and the shares.", "The remaining notes are on the crystal's structure and ground state.", "The crystal's relaxation moved far from the starting structure."]}, "run_times": {"this_property": ["r²SCAN DFPT Γ-point phonons, permittivity and Born charges with their ground state (11 atoms, 80 k-points, further k-points of its own for the field's response): 22 s on 16 vCPUs (AMD EPYC).", "r²SCAN DFPT Raman tensors and χ⁽²⁾ with their ground state (11 atoms, 4×4×4 k-mesh, further k-points of its own for the field's response): 57 s on 16 vCPUs (AMD EPYC).", "Together these used 21 vCPU-minutes."]}}